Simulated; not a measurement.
{"formula": "SrAl2(PO4)2F2", "space_group": "P2_12_12_1", "property": "large polarons", "method": {"name": "r²SCAN, by Fröhlich's model and Feynman's solution of it, from the band masses, the Born charges and the vibrations at Γ", "program": "dft", "known_error": "In our tests on six simple semiconductors and halides, the electrons' coupling lay within 20% of the value that follows from measurements in five (listed by Devreese, arXiv:cond-mat/0004497) and was half of it in CuCl (whose measured phonon we took from memory), and holes, edges of d or f bands and compounds of Pb, Bi or Po weren't tested."}, "notes": ["Masses are in electron masses, at the polar phonons' energy from each band edge, and α is the Fröhlich coupling. The model leaves out short-range forces, which can trap a carrier whatever its α.", "Here k is in the reciprocal vectors of the cell that is given.", "The remaining notes are on the crystal's structure and ground state.", "The gap in r²SCAN is typically 20 to 30% too narrow, by our tests."], "values": {"electron_frohlich_coupling": 3.61, "electron_polaron_binding_meV": 217, "electron_polaron_mass_m_e": 1.5, "hole_frohlich_coupling": 12.1, "hole_polaron_binding_meV": null, "hole_polaron_mass_m_e": null, "mean_longitudinal_polar_phonon_meV": 57}, "structure": {"cell": {"a": 4.668, "b": 12.029, "c": 12.206}, "sites": [["Sr", "4a", 0.2473, 0.0042, 0.2633], ["Al", "4a", 0.0054, 0.1439, 0.5021], ["Al", "4a", 0.2475, 0.2499, 0.1067], ["P", "4a", 0.0278, 0.5345, 0.4993], ["P", "4a", 0.2459, 0.2599, 0.7165], ["O", "4a", 0.0118, 0.8058, 0.7188], ["O", "4a", 0.0324, 0.7936, 0.2933], ["O", "4a", 0.092, 0.1055, 0.0948], ["O", "4a", 0.0983, 0.6045, 0.6026], ["O", "4a", 0.1305, 0.6424, 0.1494], ["O", "4a", 0.1506, 0.1618, 0.644], ["O", "4a", 0.2003, 0.9518, 0.9593], ["O", "4a", 0.214, 0.5262, 0.9528], ["F", "4a", 0.0165, 0.2919, 0.9937], ["F", "4a", 0.2145, 0.2632, 0.4614]], "relaxed_in": "r²SCAN", "starting_structure": "a measured one from the Crystallography Open Database"}, "ground_state": {"method": "r²SCAN", "program": "dft", "energy_above_hull_meV_per_atom": 0, "magnetic_order": "none"}, "notes_on_the_results": {"notes": ["ε∞ is 2.55 and ε₀ is 7.92, and 1/ε∞ − 1/ε₀, as a mean over directions, is 0.264. The longitudinal polar modes that screen most lie between 9 and 144 meV. One mean stands for them only roughly.", "Electrons, at Γ: the conductivity mass is 0.64, and α uses ⟨√m⟩² = 0.63. Summed over the polar modes, α is 3.61, and with a mean phonon of 57 meV the length √(ħ/2mω) is 10.3 Å. The polaron is bound by 217 meV, and its mass is 1.5.", "Holes, at the zone-boundary point k = (0, 0.5, 0): the conductivity mass is 10, and α uses ⟨√m⟩² = 7.3, over 2 bands. Summed over the polar modes, α is 12.13, and with a mean phonon of 57 meV the length √(ħ/2mω) is 3.0 Å. The polaron is bound by 1060 meV, and its mass is 3500. With the band's anisotropy, the coupling adds to the polaron's mass, to first order, as α = 13.67 would in a round band. The bands' mixing, which is left out, would make the polaron heavier. By direction and band, the masses run from about 3.8 to 15 or more, so one mass stands for them only roughly. The polaron's binding and mass count as no value, since so strongly coupled a carrier may well trap itself and hop, which a large polaron's model doesn't describe. At Γ the valence bands are within 0.03 eV of this edge, so these carriers' values are rough.", "Each band within 0.12 eV of an edge is calculated out to 0.4 Å⁻¹ from it, and interpolated smoothly between the calculated directions. The conductivity mass is from the carriers' mean squared speed in those bands, by Boltzmann's weights. Their kT is set to two fifths of the phonons' energy, so that a parabolic band's current would be carried at that energy.", "For the coupling and the range of masses, a band is taken as a parabola in each direction, which understates α and the polaron's mass where it flattens further out. Where it doesn't reach the phonons' energy, the parabola is fitted where it comes nearest to that, and is rough. In the coupling, a split-off band counts by its Boltzmann factor at 300 K, or is left out if it's over 0.04 eV away and flat in some direction. A polaron's mass is the conductivity mass times the factor that Feynman's whole solution gives for the ellipsoid that best fits its band."]}, "run_times": {"this_property": ["r²SCAN DFPT Γ-point phonons, permittivity and Born charges with their ground state (60 atoms, 12 k-points, further k-points of its own for the field's response): 3.9 min on 16 vCPUs (AMD EPYC).", "r²SCAN single point with band energies, 2 runs (60 atoms, 12 k-points, bands at 56 k-points): 57 to 60 s each on 16 vCPUs (AMD EPYC).", "Together these used 94 vCPU-minutes."]}}